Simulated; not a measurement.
{"formula": "Ba3Se2S", "space_group": "P-3m1", "property": "spin–orbit splittings at the band edges", "method": {"name": "r²SCAN with spin–orbit coupling", "program": "dft", "known_error": "In our tests on 11 semiconductors with no atom heavier than tellurium, r²SCAN's split-off energies were typically 5% under the measured ones (in Carrier and Wei, arXiv:cond-mat/0403409), while its gaps are usually too narrow, and its spin splittings have had only one test against measurement (Sakano et al., arXiv:1205.3005)."}, "notes": ["The bands, and so the gap, were made self-consistent with spin–orbit coupling, with no atom moved.", "The crystal has an inversion, which with time reversal keeps every level twofold, so no band's spins are split.", "The remaining notes are on the crystal's structure and ground state.", "The gap in r²SCAN+rVV10 is typically 20 to 30% too narrow, by our tests."], "structure": {"cell": {"a": 4.621, "c": 11.323}, "sites": [["Ba", "1a", 0, 0, 0], ["Ba", "2d", "1/3", "2/3", 0.3405], ["Se", "2d", "1/3", "2/3", 0.8298], ["S", "1b", 0, 0, 0.5]], "relaxed_in": "r²SCAN+rVV10", "starting_structure": "a calculated one from the Open Quantum Materials Database"}, "values": {"r²SCAN_gap_without_the_coupling_eV": 2.38, "r²SCAN_gap_with_the_coupling_eV": 2.27, "valence_top_at": "Γ", "conduction_bottom_at": "M", "valence_split_off_energy_eV": 0.34, "valence_spin_splitting_meV": 0, "valence_spin_splitting_coefficient_α_eV_Å": 0, "conduction_spin_splitting_meV": 0, "conduction_spin_splitting_coefficient_α_eV_Å": 0}, "ground_state": {"method": "r²SCAN+rVV10", "program": "dft", "energy_above_hull_meV_per_atom": 4, "magnetic_order": "none"}, "notes_on_the_results": {"notes": ["Without the coupling, the valence edge at Γ has three levels within 41 meV. With it, the second pair of levels there lies 33 meV lower than the first, and the third 359 meV lower. That fits one threefold level which the crystal field has split, with a split-off energy of 341 meV, though the levels' orbitals weren't examined.", "Without the coupling, the conduction edge isn't a threefold level that lies clear of the other bands, so it gets no split-off energy."]}, "run_times": {"this_property": ["r²SCAN single point, 2 runs (6 atoms): 7 s (50 k-points) and 9 s (243 k-points) on 4 vCPUs (AMD EPYC).", "r²SCAN single point with band energies, 2 runs (6 atoms, 50 k-points): 7 s (bands at 20 k-points) and 8 s (bands at 52 k-points) on 4 vCPUs (AMD EPYC).", "r²SCAN+SOC single point with band energies (6 atoms, 50 k-points, with a search for the band edges over many further k-points): 7 s on 16 vCPUs (AMD EPYC).", "Together these used 3.9 vCPU-minutes."]}}